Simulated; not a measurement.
{"material": "amorphous Sb₅₃Ge₇Se₂₇Te₁₃", "family": "selector and phase-change alloys", "design": {"base": "Sb", "second": "Se", "second_percent": 27, "third": "Te", "third_percent": 13, "fourth": "Ge", "fourth_percent": 7}, "nominal_atomic_percent": {"Ge": 7.0, "Sb": 53.0, "Se": 27.0, "Te": 13.0}, "method": "A learned potential (a NEP) cooled 6 melts of about 100 atoms (starting temperature 1200 K) at 0.7 to 2.1 K/ps, under 0.3 GPa, and another, PET-MAD, annealed them. r²SCAN+rVV10 then relaxed each glass's atoms and volume at 0 K. The melts were cooled under a load, which was chosen to bring six trial glasses near their measured densities. So fast a quench leaves more disorder than a real glass has, and the composition may really crystallise or unmix. The cells were relaxed in r²SCAN+rVV10 at one k-point, without spin, first by VASP and then more tightly by our DFT code, which moved a cell's atoms by up to 0.09 Å. The density, the neighbours, the spectrum and HSE06's levels are our DFT code's, of the cells as it left them. The moduli, the formation energy and any dielectric constant are VASP's, of the cells as VASP had left them. A cell counts as relaxed if no force is over 0.15 eV/Å. A learned potential proposes how the ions follow a strain or a field, and directions in which it slides are pinned. That can leave one cell's modulus a fifth too high. The moduli are Voigt's averages, an upper bound. Neighbours are counted within 0.4 Å of the sum of their covalent radii but not across four-membered rings, and their means are over the atoms. The mean bond length averages each kind of bond's median. The formation energy is from the elements' crystals and molecules, whose runs had their own cutoff and k-meshes, with no correction. The electrons' responses are plain r²SCAN's. The spectrum is our DFT code's, of independent electrons on a 2×2×2 mesh, with the empty bands raised by HSE06's shift. Tauc's line is fitted where α is 100,000 to 400,000 per cm. The index is at 1550 nm, from that spectrum alone. The index leaves out the defects' absorption, below the Tauc gap or under 0.25 eV in r²SCAN. A nearly gapless cell's index can be a fifth from the others'. In plain r²SCAN the mean gap of the cells is 0.50 eV at Γ, but 0.30 eV on the spectrum's mesh, so a gap at Γ can overstate a cell's band gap.", "check_against_measurements": {"summary": "Against measurements on chalcogenide films and glasses, this method's mean error, and its root-mean-square error in a change, were: density 3% low and 4% (32 cases, and 1 with no value); Young's modulus 14% low and 20% (32 cases); index 7% high and 11% (18 cases); dielectric constant κ 4% high and 24% (8 cases, and 2 with no value); Tauc gap 22% low and 29% (27 cases). Over amorphous materials of all sorts, they were 1% high and 2% for 50 bond lengths, and 1% high and 13% for 53 coordination numbers. Between like materials the Tauc gap did no better than predicting no change. There were too few cases to judge dielectric constant κ. No formation energy or thermal conductivity was compared. The check didn't have our DFT code's relaxation, spectra and levels, so the errors with those are untested.", "properties": {"density": {"bar": "met", "least_change_taken_as_resolved": "10%"}, "Young's modulus": {"bar": "missed, with an error in a change of 20%, against a bar of 13% and 44% for predicting no change", "least_change_taken_as_resolved": "22%"}, "refractive index": {"bar": "missed, with an error in a change of 11%, against a bar of 3.5% and 22% for predicting no change", "least_change_taken_as_resolved": "13%"}, "mean bond length": {"bar": "missed, with an error in a change of 2.7% among films, against a bar of 2% and 22% for predicting no change", "least_change_taken_as_resolved": "4%"}, "mean coordination number": {"bar": "missed, with an error in a change of 13% (15% among films), against a bar of 10% and 69% for predicting no change", "least_change_taken_as_resolved": "17%"}}, "failed": {"Tauc gap, between like materials": "an error in a change of 29%, against a bar of 9% and 24% for predicting no change"}}, "density_g_per_cm3": {"mean": 5.672, "standard_error": 0.032, "cells": 6}, "youngs_modulus_gpa": null, "refractive_index": {"mean": 4.808, "standard_error": 0.129, "cells": 6}, "tauc_gap_ev": {"mean": 0.526, "standard_error": 0.096, "cells": 6}, "mean_coordination": {"mean": 2.82, "standard_error": 0.021, "cells": 6}, "mean_bond_length_angstrom": {"mean": 2.759, "standard_error": 0.004, "cells": 6}, "formation_energy_ev_per_atom": {"mean": -0.027, "standard_error": 0.001, "cells": 6}, "reuss_lower_bound_on_youngs_modulus_gpa": null, "neighbours": {"Ge": {"Ge": {"number": 0.238, "median_distance_angstrom": 2.533}, "Sb": {"number": 0.952, "median_distance_angstrom": 2.713}, "Se": {"number": 2.095, "median_distance_angstrom": 2.427}, "Te": {"number": 0.405, "median_distance_angstrom": 2.663}}, "Sb": {"Ge": {"number": 0.126, "median_distance_angstrom": 2.713}, "Sb": {"number": 1.799, "median_distance_angstrom": 2.913}, "Se": {"number": 0.796, "median_distance_angstrom": 2.644}, "Te": {"number": 0.487, "median_distance_angstrom": 2.882}}, "Se": {"Ge": {"number": 0.543, "median_distance_angstrom": 2.427}, "Sb": {"number": 1.562, "median_distance_angstrom": 2.644}}, "Te": {"Ge": {"number": 0.218, "median_distance_angstrom": 2.663}, "Sb": {"number": 1.987, "median_distance_angstrom": 2.882}, "Se": {"number": 0.026, "median_distance_angstrom": 2.827}}}, "spectrum": {"note": "Near and below the gap it includes the defect states that so fast a quench leaves. There one cell's transition can dominate, and so coarse a mesh can exaggerate it. Points that those lowest transitions dominate are left out.", "photon_energy_ev": [1.0, 1.5, 2.0, 2.5, 3.0, 3.5], "epsilon_2": [8.629, 14.074, 17.936, 19.719, 18.966, 16.82]}, "each_cells_hse06_gap_between_levels_at_gamma_ev": [0.886, 0.906, 0.484, 0.505, 0.684, 0.712], "hse06_shift_of_the_spectrum_ev": 0.247, "each_cells_refractive_index": [5.073, 4.478, 5.285, 4.784, 4.587, 4.644], "notes_on_the_results": {"why_null": "Values of youngs_modulus_gpa and reuss_lower_bound_on_youngs_modulus_gpa that aren't known to be sound are left out.", "remarks": ["2 of the 6 melts showed Bragg peaks at first, and ended amorphous only when cooled again, faster.", "Cell 1 gave no elastic constants. They came out unstable, which this method's noise can cause.", "Cell 1 gave no response to a field. As VASP had left it, its electrons didn't converge along every axis, and its response is left out.", "Cell 2 gave no response to a field. The electrons didn't reach self-consistency.", "Cell 3 gave no response to a field. The electrons didn't reach self-consistency.", "Cell 4 gave no response to a field. As VASP had left it, its gap in r²SCAN is under 0.25 eV, which is too narrow for a finite field.", "HSE06's highest filled and lowest empty levels at Γ may be a defect's.", "HSE06's shift is how much further apart it puts the six levels on each side of the gap, on average, than r²SCAN does.", "Tauc's line is fitted to the cells' mean r²SCAN spectrum of independent electrons, raised by HSE06's shift, where α is 100,000 to 400,000 cm⁻¹.", "The cells that have a spectrum have a mean density of 5.672 g/cm³.", "These cells' mean spectrum absorbs at the index's wavelength (α is about 40,000 cm⁻¹), so that figure is the real part."]}, "run_times": ["melt and quench on a learned NEP in LAMMPS, and an anneal on PET-MAD-S 1.6, 6 runs (99 to 101 atoms): 990 to 1,607 s each on 4 vCPUs (AMD EPYC).", "r²SCAN+rVV10 relaxation in our DFT code, 6 runs (99 to 101 atoms): 73 to 117 s each on 8 vCPUs (AMD EPYC).", "r²SCAN optical spectrum and HSE06 levels in our DFT code, 6 runs (99 to 101 atoms): 120 to 163 s each on 16 vCPUs (AMD EPYC)."]}